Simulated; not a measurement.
{"formula": "Ba2SbTeSe5", "space_group": "Cmc2_1", "property": "band gap", "method": {"name": "HSE06, without phonons or spin–orbit coupling, but for the values that name the coupling", "program": "dft", "known_error": "In our tests HSE06 closed several narrow gaps, of up to 0.3 eV, and an optical one of 0.75 eV. A zero can also be false where the real crystal has a lower symmetry."}, "notes": ["The calculation keeps the crystal's symmetry, so it could miss a gap that needs orbitals or charges to order, or atoms to pair."], "values": {"band_gap_eV": 0.0, "band_gap_with_spin_orbit_eV": 0.0}, "structure": {"cell": {"a": 5.017, "b": 17.904, "c": 12.528}, "sites": [["Ba", "4a", 0, 0.107, 0], ["Ba", "4a", 0, 0.134, 0.3628], ["Sb", "4a", 0, 0.4407, 0.2573], ["Te", "4a", 0, 0.2167, 0.6397], ["Se", "4a", 0, 0.031, 0.6917], ["Se", "4a", 0, 0.2913, 0.0524], ["Se", "4a", 0, 0.3186, 0.3624], ["Se", "4a", 0, 0.3571, 0.6794], ["Se", "4a", 0, 0.4819, 0.9299]], "relaxed_in": "r²SCAN+rVV10", "starting_structure": "a calculated one from the Alexandria database"}, "ground_state": {"method": "r²SCAN+rVV10", "program": "dft", "energy_above_hull_meV_per_atom": 54, "band_gap_eV": 0.0, "band_gap_with_spin_orbit_eV": 0.0, "magnetic_order": "none"}, "notes_on_the_results": {"notes": ["When HSE06 is made self-consistent with spin–orbit coupling, there is still no gap."]}, "run_times": {"this_property": ["HSE06 single point with band energies (18 atoms, 24 k-points, bands at 9 k-points): 1.7 min on 32 vCPUs (Intel Xeon).", "r²SCAN+SOC single point with band energies (18 atoms, 81 k-points, with a search for the band edges over many further k-points): 73 s on 16 vCPUs (AMD EPYC).", "HSE06+SOC single point with band energies (18 atoms, 24 k-points, bands at 3 k-points): 18 min on 8 vCPUs (AMD EPYC).", "r²SCAN single point (18 atoms, 24 k-points): 33 s on 4 vCPUs (Intel Xeon).", "r²SCAN single point (18 atoms, 160 k-points): 32 s on 16 vCPUs (AMD EPYC).", "r²SCAN single point with band energies (18 atoms, 96 k-points, bands at 99 k-points): 38 s on 16 vCPUs (AMD EPYC).", "Together these used 3.9 vCPU-hours."]}}